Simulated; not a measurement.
{"formula": "Ga2Se3", "space_group": "Cc", "property": "second-order optical susceptibility", "method": {"name": "r²SCAN perturbation theory to third order, for the electrons at low frequency with the ions held", "program": "Our DFT code, with our own scripts for the figures over directions", "known_error": "In our tests on 17 crystals with gaps over 1.5 eV in r²SCAN, a main entry was typically 15% from the one measured with infrared light and at worst 3 times it, in NaNO₂, and small entries were far rougher."}, "notes": ["The response has local fields but no excitons, and keeps r²SCAN's own gap, which is about 1.6 eV on its k-mesh, though a mesh can miss the band edges.", "d is half of χ⁽²⁾, in Voigt's notation with x along a, y along b and z normal to both. Symmetry, and Kleinman's at low frequency, gives the entries that aren't listed, and all change sign in the inverted crystal.", "A powder's d is Kurtz and Perry's root mean square over orientations, which ignores phase matching. The largest d is a size, without its sign.", "The remaining notes are on the crystal's structure and ground state.", "The gap in r²SCAN is typically 20 to 30% too narrow, by our tests."], "caution": "The crystal's structure or ground state is in some doubt; see the notes after the results.", "values": {"powder_d_pm_per_V": 44.7, "largest_d_with_pump_and_harmonic_polarised_alike_pm_per_V": 78.2, "light_polarised_for_that_d": "at θ = 1° from z and φ = 0° from x", "d_pm_per_V": {"d33": 78.1, "d12": 40.3, "d11": -36.4, "d32": -29.0, "d31": -22.7, "d13": 2.42}, "refractive_indices_for_light_polarised": {"along b": 2.605, "at θ = 66° from z and φ = 0° from x": 2.611, "at θ = 24° from z and φ = 180° from x": 2.686}, "miller_ratio_pm_per_V": 0.213}, "measured": ["Measured on Ga2Se3 (F-43m): refractive index 2.7 (Wemple-DiDomenico fit to the index from reflectance below the gap)."], "structure": {"cell": {"a": 6.727, "b": 11.827, "c": 6.695, "beta": 108.64}, "sites": [["Ga", "4a", 0, 0.0852, 0], ["Ga", "4a", 0.0321, 0.2512, 0.5035], ["Se", "4a", 0.1341, 0.4146, 0.3634], ["Se", "4a", 0.145, 0.2566, 0.8899], ["Se", "4a", 0.1619, 0.0781, 0.3851]], "relaxed_in": "r²SCAN", "starting_structure": "a measured one from the Crystallography Open Database"}, "ground_state": {"method": "r²SCAN", "program": "our DFT code", "energy_above_hull_meV_per_atom": 0, "magnetic_order": "none"}, "notes_on_the_results": {"notes": ["Miller's ratio is the powder's d over the cube of the mean linear susceptibility. The run bounds its own numerical error at 1.86 pm/V in an entry of d.", "The remaining notes are on the crystal's structure and ground state.", "Only estimates put some other structures of this formula higher, so one may still be lower. They rest partly on a stored DFT result in VASP's r²SCAN, shifted by a fit to the scale of our DFT code's r²SCAN, and partly on a structure that a learned potential relaxed, and DFT didn't."]}, "run_times": {"this_property": ["Our DFT code, r²SCAN DFPT Raman tensors and χ⁽²⁾ with their ground state (10 atoms, 4×4×4 k-mesh, 10×10×10 k-mesh for the field's response in a reduced basis): 89 min on 32 vCPUs (Intel Xeon)."]}}